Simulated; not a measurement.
{"formula": "BaRh3Zn2", "space_group": "P6/mmm", "property": "optical response and colour of a metal", "method": {"name": "r²SCAN", "program": "dft", "known_error": "In our tests on 21 metals, its reflectance near 633 nm missed the measured one by 4 percentage points in the median, but by 19 to 28 in copper, TiN and AuAl₂, and in an earlier test by 38 in VN."}, "notes": ["The spectrum is that of independent particles, without local fields or spin–orbit coupling. The free electrons' damping isn't calculated, but taken as 0.1 eV. The transitions between bands are smeared by 0.1 eV, and their lifetimes, which would smooth peaks and dips, are left out.", "A reflectance is a flat surface's at normal incidence, and the colour is that of its mirror reflection in daylight. They and ε are means over polarisations. The film is free-standing and has that mean ε, and the sunlight is AM1.5G. The sphere is far smaller than the wavelength, and a value for a range is a mean over photon energy.", "The lowest plasmon is taken as the first energy at which ε₁ rises through zero with an ε₂ under 2, or under 5 if that zero is sharp. The strongest peak of energy loss can lie far higher. Over 8 eV ε₁ often grazes zero, so the plasmon can be many eV wide, and another zero could have counted. Its energy hasn't been tested against measurement."], "values": {"unscreened_plasma_energy_of_free_electrons_eV": 3.43, "least_unscreened_plasma_energy_over_polarisations_eV": 3.35, "polarisation_of_plasmon_and_onset": "none, as they are those of the mean ε", "lowest_plasmon_eV": 10.97, "interband_onset_eV": null, "reflectance_percent": {"450 nm": 50, "550 nm": 59, "633 nm": 64, "650 nm": 65}, "permittivity_at_633_nm": {"ε1": -9.4, "ε2": 16}, "interband_ε2": {"0.5 eV": 85, "0.75 eV": 64, "1 eV": 42, "1.25 eV": 42, "1.5 eV": 27, "2 eV": 15, "3 eV": 7.5, "5 eV": 6.1}, "plasmonic_quality_−ε1/ε2_at_633_nm": 0.59, "colour_CIELAB": {"L*": 81, "a*": 2, "b*": 8, "C*": 8}, "sunlight_absorbed_by_an_opaque_piece_percent": 37, "daylight_through_a_10_nm_film_percent": 32, "width_of_hyperbolic_range_eV": 0.0, "absorption_of_a_small_sphere_in_water_um2_per_um3": {"400 to 700 nm": 23, "700 to 1350 nm": 4.4}, "mean_interband_ε2_from_800_to_2500_nm": 50}, "structure": {"cell": {"a": 5.63, "c": 3.95}, "sites": [["Ba", "1a", 0, 0, 0], ["Rh", "3g", 0.5, 0, 0.5], ["Zn", "2c", "1/3", "2/3", 0]], "relaxed_in": "r²SCAN", "starting_structure": "a calculated one from the Alexandria database"}, "ground_state": {"method": "r²SCAN", "program": "dft", "energy_above_hull_meV_per_atom": 34, "magnetic_order": "none"}, "notes_on_the_results": {"notes": ["The free electrons' plasma energy is 3.43 eV (3.4 across c and 3.6 along c). The mean ε₁ first rises through zero at 0.45 eV, but with an ε₂ of 95 that is too damped to count as a plasmon. The lowest zero that is sharp, or has little loss, is the plasmon at 10.97 eV.", "The mean ε₂ of the transitions between bands is already over 1 at 0.3 eV, the lowest energy that is looked at, so no onset is given. A clear window, in which it stays under 1 just above the plasmon, is looked for only where the plasmon lies under 5 eV.", "At 633 nm, depending on the polarisation, it reflects 63% across c and 67% along c, a contrast of 5 points by the unrounded values.", "The absorption of a small sphere of it in water has no strong, clear peak between 0.5 and 5 eV, but rises to 75 μm² per μm³ by 5 eV. The sphere's plasmon needs ε₁ near −3.5 and a small ε₂.", "From 2.96 eV to 3.73 eV, ε₁ is negative for one polarisation and positive for another, and that is the widest of several such stretches. But to count as hyperbolic it has to be larger in size than ε₂ in both, and no such range is 0.05 eV wide. Within that stretch it comes nearest at 3.52 eV, where ε is 0.83 + 8.4i across c and −1.2 + 5.9i along c."]}, "run_times": {"this_property": ["r²SCAN single point with independent-particle optics (6 atoms, 704 k-points, 96 bands, k·p interpolation between the k-points): 84 s on 4 vCPUs (AMD EPYC)."]}}